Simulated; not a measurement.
{"formula": "Ba5Ta4O15", "space_group": "P-3m1", "property": "core-level shift in X-ray photoemission", "of": {"line": "O 1s", "reference": "IrO₂, in space group 136"}, "method": {"name": "r²SCAN without spin–orbit coupling, with a core electron taken out of one atom in a supercell of 72 atoms, and the valence electrons relaxed (ΔSCF). Our own script subtracts the reference crystal's result", "program": "VASP 6.6.1, with our DFT code and pydefect 0.10.1 for a charged supercell's images", "known_error": "In our tests on 16 lines of oxides with a gap, 11 shifts were 0.4 to 1.5 eV above the measured ones, by 1.1 on average, and the others, which were Ti's and those of the narrow-gap Bi₂O₂Se, were up to 0.8 below them."}, "notes": ["The hole leaves the supercell charged. The screening part includes a correction of +0.45 eV for its periodic images, with the electrons' permittivity of 4.1 to 4.5 that our DFT code gives in r²SCAN.", "Counted from the valence band's top, as the known error's measurements of such crystals are too, a shift tells as much of that top as of the atom's charge. Counted from the Fermi level, as most spectra are, the line would lie higher by up to that top's real distance from the conduction band. The top is r²SCAN's, whose error differs between kinds of state, so a small shift between two crystals with unlike tops may be the functional's.", "The sites of O are numbered as the structure lists them, and a value without a site is the mean over its atoms.", "A positive shift is a higher binding energy than the reference's. The initial-state part is from the level's depth in the ground state, and the screening part is positive where the hole is screened less well than in the reference. Satellites, vibrations and surfaces are left out.", "The level's depth is from the crystal's own cell, and the screening part from two runs of the supercell with the same settings, with the hole and without. There the hole's atom is a species of its own, and the others may have softer PAW files.", "The reference was calculated at its measured structure.", "The remaining notes are on the crystal's structure and ground state.", "In a wide-gap oxide of Ti, V, Nb, Ta, Mo or W, the gap in r²SCAN is typically 0 to 15% below the measured edge of absorption, by our tests.", "With spin–orbit coupling a gap in r²SCAN is usually too narrow, so it needn't be nearer the real one than the gap without."], "values": {"binding_energy_from_the_valence_band_top_eV": 527.78, "binding_energy_shift_eV": -2.22, "initial_state_part_eV": -3.63, "screening_part_eV": 1.42, "binding_energy_from_the_valence_band_top_by_site_eV": {"O1": 527.95, "O2": 527.47, "O3": 528.01}, "binding_energy_shift_by_site_eV": {"O1": -2.05, "O2": -2.53, "O3": -1.99}, "initial_state_part_by_site_eV": {"O1": -3.44, "O2": -3.98, "O3": -3.38}, "screening_part_by_site_eV": {"O1": 1.38, "O2": 1.45, "O3": 1.39}, "counted_from": "the valence band's top", "reference_counted_from": "the Fermi level"}, "structure": {"cell": {"a": 5.8, "c": 11.85}, "sites": [["Ba", "1a", 0, 0, 0], ["Ba", "2d", "1/3", "2/3", 0.2114], ["Ba", "2d", "1/3", "2/3", 0.5681], ["Ta", "2c", 0, 0, 0.3137], ["Ta", "2d", "1/3", "2/3", 0.8962], ["O", "3e", 0.5, 0, 0], ["O", "6i", 0.1633, 0.8367, 0.3859], ["O", "6i", 0.1689, 0.8311, 0.8093]], "relaxed_in": "r²SCAN", "starting_structure": "a measured one from the Crystallography Open Database"}, "ground_state": {"method": "r²SCAN", "program": "our DFT code", "energy_above_hull_meV_per_atom": 0, "magnetic_order": "none"}, "run_times": {"this_property": ["Our DFT code, r²SCAN DFPT permittivity and Born charges with their ground state (24 atoms, 36 k-points, 36-point k-mesh for the density and further k-points of its own for the field's response): 22 s on 16 vCPUs (AMD EPYC).", "pydefect, image-charge correction: 3 s on 4 vCPUs (AMD EPYC).", "Its runs, timed or not, include those on its reference."]}}